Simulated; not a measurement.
{"subject": "Diffusion of one In adatom at an A step (with a square microfacet) of Au(111)", "series": ["Adatoms at an A step (with a square microfacet) of Au(111), in which the adatom changes", "In adatoms at an A step (with a square microfacet) of metals' close-packed faces, in which the substrate's metal changes"], "substrate": "The cell has Au₈₀ and one adatom, in 11.60 × 11.96 Å at 90°, and is 24.9 Å high. It was cut from the fcc crystal (a = 4.101 Å in r²SCAN+rVV10), with close-packed rows along x, and its lowest 40 atoms are held. The slab is the vicinal (3 2 2) face, whose straight steps have no kinks and lie only four or five rows apart. The clean slab was relaxed in each semilocal method, also from one random shake, which found nothing lower by over 0.02 eV. No other reconstruction was tried, whatever the real face does.", "method": {"r²SCAN+rVV10": "Plane-wave PAW in the DFT code, with a cutoff of 450 eV (the middle of a smooth one), 3 × 3 k-points centred on Γ, Gaussian smearing of 0.15 eV extrapolated to zero, and a dipole correction. Sites and saddles were run without spin, unless a test of each found a lower magnetic state. Each site and saddle is converged to 0.03 eV/Å on DFT's own forces, and each saddle's DFT curvature along its path is negative or nearly zero, unless a doubt says otherwise. Forces had an SCF tolerance of 1e-6 eV an atom, which is looser than the default. Each energy had the default, and the program's search for lower electronic states.", "PBEsol": "Converged in the same way at its own lattice constant (-0.4%), with a cutoff of 420 eV. Its points began at r²SCAN+rVV10's, and it had no search of its own for other sites or paths.", "RPBE": "Converged in the same way at its own lattice constant (+2.4%), with a cutoff of 420 eV. Its points began at r²SCAN+rVV10's, and it had no search of its own for other sites or paths.", "search": "The learned potential PET-MAD-S v1.6.0, corrected to this case's 44 r²SCAN+rVV10 points, proposed the structures. From 18 unlike places it found 7 sites and traced 5 paths between sites, and 3 exchanges with one surface atom, of which DFT followed the lowest if it came within about 0.6 eV of the hops. Every energy here is DFT's, but which sites a saddle joins, and the stability of each point in other directions, rest on that corrected potential.", "left_out": "The energies have no zero-point or thermal part, and no spin–orbit coupling. The cell is neutral, and the surface has no defects but those named."}, "known_errors": ["Against 5 measured barriers along steps, r²SCAN+rVV10's median error is 35% (0.27 eV), and against 10 measured Ehrlich–Schwoebel barriers it is 0.15 eV (120% of their mean size), with 0.68 eV the worst. PBEsol's are 39% and 136%, and RPBE's 30% and 98%. Always guessing the median measured value would err by 18% and 0.05 eV (44%), so both miss our marks. It was noticed afterwards that one measured descent probably counts from a trap at the step's brink. Counted so, r²SCAN+rVV10's median error falls to 0.10 eV (85%), which still misses. Real steps have kinks, at which descent can be easier. On flat faces, mostly of metals, r²SCAN+rVV10's barriers have a median error of 26% against 87 measurements, which misses our mark of 20%.", "Against 26 measured adsorption energies of metal atoms, nearly all on metals, r²SCAN+rVV10's median error is 26% (0.53 eV; always guessing the measured median gives 15%), and it binds too strongly in 21. That misses our mark of 10%.", "A harder search from other starts, begun on another potential, was made for 7 random cases of this sort (1 slower one had not ended, and may do worse). It changed none of 27 barriers by over 0.03 eV, and 1 more had a value in only one of the searches. Rearranged structures are only met by chance, and it met one over 0.1 eV below the usual search's lowest in none of those cases.", "In 4 random cases at steps, one more layer with a finer k-mesh and more vacuum changed barriers by a mean of 0.02 eV (4% of their mean size) and at most 0.05 eV, and adsorption energies by a mean of 0.01 eV (1% or less of their mean size) and at most 0.01 eV. It changed one case's Ehrlich–Schwoebel barriers by more, from +0.09 to -0.06 eV by a hop, and from -0.07 to -0.16 by exchange. Wider terraces weren't tried. "], "meanings": "An adsorption energy is from the clean slab and the free atom, and is negative where the atom binds. The terrace's hop runs along the step, between the first and second rows behind the edge's own. A barrier for descending counts from the lowest site at the brink, or from the terrace's if the brink has none. An Ehrlich–Schwoebel barrier is the descent's saddle less that of the terrace's hop. In an exchange the adatom takes the place of an atom of the edge, and pushes it out to the step's foot. Exchange on the terrace and along the foot isn't covered, though on some (100) faces it is the terrace's easier move.", "energies_eV": {"barrier for hopping on the terrace": {"r²SCAN+rVV10": 0.073, "PBEsol": 0.075, "RPBE": 0.046}, "barrier for hopping along the step's foot": {"r²SCAN+rVV10": 0.275, "PBEsol": 0.307, "RPBE": 0.188}, "barrier for descending by a hop": {"r²SCAN+rVV10": 0.121, "PBEsol": 0.124, "RPBE": 0.057}, "Ehrlich–Schwoebel barrier, by a hop": {"r²SCAN+rVV10": 0.038, "PBEsol": 0.025, "RPBE": -0.006}, "barrier for descending by exchange": {"r²SCAN+rVV10": 0.101, "PBEsol": 0.145, "RPBE": 0.1}, "Ehrlich–Schwoebel barrier, by exchange": {"r²SCAN+rVV10": 0.018, "PBEsol": 0.046, "RPBE": 0.036}, "energy at the step's foot, from the terrace": {"r²SCAN+rVV10": -0.561, "PBEsol": -0.565, "RPBE": -0.338}, "adsorption energy at the step's foot": {"r²SCAN+rVV10": -3.611, "PBEsol": -3.613, "RPBE": -2.635}}, "agreement_between_methods": ["The barrier for hopping along the step's foot spans 0.119 eV among these 3 methods, or 46% of their mean size.", "The adsorption energy at the step's foot spans 0.978 eV among these 3 methods, or 30% of their mean size.", "Of descent by a hop and descent by exchange, descent by a hop is lower in PBEsol and RPBE, while the two lie within 0.02 eV in r²SCAN+rVV10."], "rates_per_second": {"about": "At 25, 100, 250 and 400 °C, for crossing one copy of that saddle from the site that its barrier counts from, by transition-state theory with no tunnelling or recrossing. Every method takes r²SCAN+rVV10's prefactors, which treat the adatom alone, on a held slab, as a quantum harmonic oscillator. The prefactors haven't been checked against measurements, and an error of 0.1 eV in a barrier changes a rate 49-fold at 25 °C and 5.6-fold at 400 °C.", "hopping on the terrace": {"prefactor": "1.0e12, 1.0e12, 1.0e12, 1.0e12 (from vibrations of 1.2, 1.5 and 3.1 THz at the site, and 1.7 and 3.2 THz across the saddle)", "note": "The barrier is under 3 kT from 25 °C in r²SCAN+rVV10, PBEsol and RPBE. The motion is then no longer by separate hops, and the rate is only a scale.", "r²SCAN+rVV10": "5.8e10, 1.0e11, 2.0e11, 2.8e11", "PBEsol": "5.4e10, 9.7e10, 1.9e11, 2.7e11", "RPBE": "1.7e11, 2.4e11, 3.6e11, 4.5e11", "fastest_over_slowest": "3.1, 2.5, 1.9, 1.6"}, "hopping along the step's foot": {"prefactor": "2.8e12, 2.8e12, 2.8e12, 2.8e12 (from vibrations of 2.1, 2.6 and 2.8 THz at the site, and 1.8 and 3.0 THz across the saddle)", "r²SCAN+rVV10": "6.3e7, 5.4e8, 6.3e9, 2.4e10", "PBEsol": "1.8e7, 2.0e8, 3.1e9, 1.4e10", "RPBE": "1.9e9, 8.1e9, 4.3e10, 1.1e11", "fastest_over_slowest": "1.0e2, 40, 14, 7.8"}, "descending by a hop": {"prefactor": "9.2e11, 9.2e11, 9.2e11, 9.2e11 (from vibrations of 1.4, 1.5 and 3.1 THz at the site, and 2.1 and 3.4 THz across the saddle)", "note": "The barrier is under 3 kT from 25 °C in RPBE, and from 250 °C in r²SCAN+rVV10 and PBEsol. The motion is then no longer by separate hops, and the rate is only a scale.", "r²SCAN+rVV10": "8.3e9, 2.1e10, 6.3e10, 1.1e11", "PBEsol": "7.4e9, 1.9e10, 5.9e10, 1.1e11", "RPBE": "1.0e11, 1.6e11, 2.6e11, 3.4e11", "fastest_over_slowest": "14, 8, 4.4, 3.2"}, "descending by exchange": {"prefactor": "1.0e12, 1.0e12, 1.0e12, 1.0e12 (assumed to be that for hopping on the terrace, so these rates may be tenfold off or more)", "note": "The barrier is under 3 kT from 250 °C in r²SCAN+rVV10 and RPBE, and from 400 °C in PBEsol. The motion is then no longer by separate hops, and the rate is only a scale.", "r²SCAN+rVV10": "2.0e10, 4.3e10, 1.1e11, 1.7e11", "PBEsol": "3.5e9, 1.1e10, 4.0e10, 8.2e10", "RPBE": "2.0e10, 4.4e10, 1.1e11, 1.8e11", "fastest_over_slowest": "5.8, 4.1, 2.7, 2.2"}}, "sites_and_saddles_in_r²SCAN+rVV10": {"terrace site": {"nearest_neighbours_A": "2 Au at 2.82, 1 Au at 2.86", "distance_beyond_the_edge's_row_A": -4.14, "height_over_the_edge's_row_A": 2.44, "most_displaced_atom_of_the_slab": "Au, by 0.07 Å", "adatom's_Bader_charge_e": 0.61, "adatom's_Hirshfeld_moment_muB": 0.0, "change_in_the_work_function_eV": -0.38, "atoms_around_the_adatom_A": "In 0.00 0.00 0.00; Au -1.50 0.18 -2.38; Au 1.50 0.18 -2.38; Au 0.00 -2.21 -1.82; Au 0.00 2.54 -2.78; Au -2.91 -2.19 -1.85; Au 2.91 -2.19 -1.85"}, "saddle on the terrace": {"energy_over_the_terrace_site_eV": 0.073, "nearest_neighbours_A": "2 Au at 2.77, 1 Au at 3.29", "distance_beyond_the_edge's_row_A": -3.57, "height_over_the_edge's_row_A": 2.48, "most_displaced_atom_of_the_slab": "Au, by 0.12 Å", "adatom's_Bader_charge_e": 0.61, "adatom's_Hirshfeld_moment_muB": 0.0, "change_in_the_work_function_eV": -0.41, "adatom's_rough_share_of_the_motion_along_the_path": 0.96, "atoms_around_the_adatom_A": "In 0.00 0.00 0.00; Au -0.71 0.76 -2.56; Au 0.81 -1.71 -2.02; Au -2.11 -1.60 -1.95; Au 2.21 0.71 -2.48; Au 0.77 3.11 -2.95"}, "site at the brink": {"energy_over_the_terrace_site_eV": -0.01, "nearest_neighbours_A": "3 Au at 2.81", "distance_beyond_the_edge's_row_A": -1.37, "height_over_the_edge's_row_A": 2.36, "most_displaced_atom_of_the_slab": "Au, by 0.14 Å", "adatom's_Bader_charge_e": 0.59, "adatom's_Hirshfeld_moment_muB": 0.0, "change_in_the_work_function_eV": -0.4, "atoms_around_the_adatom_A": "In 0.00 0.00 0.00; Au 0.00 -1.95 -2.02; Au 1.48 0.58 -2.32; Au -1.49 0.58 -2.32; Au 2.89 -1.84 -2.02; Au -2.89 -1.84 -2.02; Au 0.00 2.91 -2.83"}, "saddle of the descent by a hop": {"energy_over_the_terrace_site_eV": 0.111, "nearest_neighbours_A": "2 Au at 2.71", "distance_beyond_the_edge's_row_A": 0.92, "height_over_the_edge's_row_A": 2.07, "most_displaced_atom_of_the_slab": "Au, by 0.10 Å", "adatom's_Bader_charge_e": 0.6, "adatom's_Hirshfeld_moment_muB": 0.0, "change_in_the_work_function_eV": -0.51, "adatom's_rough_share_of_the_motion_along_the_path": 0.98, "atoms_around_the_adatom_A": "In 0.00 0.00 0.00; Au 1.54 0.45 -2.18; Au -1.54 0.45 -2.18; Au 0.00 2.85 -2.49; Au 1.45 -1.96 -3.83; Au -1.45 -1.96 -3.83; Au 0.00 0.44 -4.56"}, "saddle of the descent by exchange": {"energy_over_the_terrace_site_eV": 0.091, "nearest_neighbours_A": "1 Au at 2.65, 1 Au at 2.70, 1 Au at 2.89, 1 Au at 3.12", "distance_beyond_the_edge's_row_A": -0.61, "height_over_the_edge's_row_A": 1.87, "most_displaced_atom_of_the_slab": "Au, by 0.91 Å, with its neighbours 1 In at 2.65, 2 Au at 2.69, 1 Au at 2.75 Å", "adatom's_Bader_charge_e": 0.63, "adatom's_Hirshfeld_moment_muB": 0.0, "change_in_the_work_function_eV": -0.32, "adatom's_rough_share_of_the_motion_along_the_path": 0.28, "atoms_around_the_adatom_A": "In 0.00 0.00 0.00; Au -1.23 -1.71 -1.60; Au 0.82 1.53 -2.06; Au 2.18 -0.93 -1.65; Au -2.08 1.27 -1.96; Au 0.66 -1.04 -3.98"}, "site at the step's foot": {"energy_over_the_terrace_site_eV": -0.561, "nearest_neighbours_A": "1 Au at 2.83, 1 Au at 2.84, 2 Au at 2.85, 1 Au at 2.91", "distance_beyond_the_edge's_row_A": 2.54, "height_over_the_edge's_row_A": 0.13, "most_displaced_atom_of_the_slab": "Au, by 0.18 Å", "adatom's_Bader_charge_e": 0.65, "adatom's_Hirshfeld_moment_muB": 0.0, "change_in_the_work_function_eV": -0.15, "atoms_around_the_adatom_A": "In 0.00 0.00 0.00; Au 1.54 -0.03 -2.38; Au -1.55 -0.03 -2.38; Au -1.47 2.37 -0.54; Au 1.47 2.38 -0.54; Au 0.00 -2.36 -1.71; Au 0.00 2.42 -2.99"}, "saddle along the step's foot": {"energy_over_the_terrace_site_eV": -0.286, "nearest_neighbours_A": "1 Au at 2.76, 1 Au at 2.86, 1 Au at 3.09, 1 Au at 3.10", "distance_beyond_the_edge's_row_A": 3.05, "height_over_the_edge's_row_A": 0.25, "most_displaced_atom_of_the_slab": "Au, by 0.26 Å", "adatom's_Bader_charge_e": 0.61, "adatom's_Hirshfeld_moment_muB": 0.0, "change_in_the_work_function_eV": -0.19, "adatom's_rough_share_of_the_motion_along_the_path": 0.96, "atoms_around_the_adatom_A": "In 0.00 0.00 0.00; Au -0.01 0.46 -2.72; Au -0.01 2.76 -0.76; Au 1.43 -1.91 -1.96; Au -1.45 -1.91 -1.96; Au 2.91 0.45 -2.47; Au -2.93 0.45 -2.47; Au 2.89 2.85 -0.83; Au -2.90 2.85 -0.83"}}, "clean_surface": {"work_function_eV": {"r²SCAN+rVV10": 5.18, "PBEsol": 5.22, "RPBE": 4.96}}, "free_atom": {"moment_muB": {"r²SCAN+rVV10": 1.0, "PBEsol": 1.0, "RPBE": 1.0}}, "run_times": ["r²SCAN+rVV10 relaxation of a bulk metal in the DFT code (1 atoms): 8 s on 8 vCPUs (AMD EPYC).", "r²SCAN+rVV10 relaxation of a clean slab (80 atoms): 955 s on 16 vCPUs (Intel Xeon).", "search for sites and paths on the learned potential PET-MAD-S v1.6.0 (81 atoms): 291 s on 8 vCPUs (Intel Xeon).", "r²SCAN+rVV10 single points that steer the search in the DFT code, 6 runs (81 atoms): 12 to 26 s each on one H100.", "search for sites and paths on the learned potential PET-MAD-S v1.6.0, corrected to the DFT points so far, 4 runs (81 atoms): 273 to 813 s each on 8 vCPUs (AMD EPYC, Intel Xeon).", "r²SCAN+rVV10 points that settle a minimum, and its search for lower states, in the DFT code, 5 runs (81 atoms): 39 to 62 s each on one H100.", "r²SCAN+rVV10 points that settle a saddle, and its search for lower states, in the DFT code, 5 runs (81 atoms): 43 to 60 s each on one H100.", "r²SCAN+rVV10 single point of a clean slab, with the search for lower states, in the DFT code (80 atoms): 1,278 s on 16 vCPUs (Intel Xeon).", "r²SCAN+rVV10 states of a free atom in the DFT code (1 atoms): 169 s on 8 vCPUs (AMD EPYC).", "r²SCAN+rVV10 single points for the adatom's vibrations in the DFT code, 6 runs (81 atoms): 25 to 38 s each on one H100.", "PBEsol relaxation of a bulk metal in the DFT code (1 atoms): 7 s on 8 vCPUs (AMD EPYC).", "PBEsol relaxation of a clean slab, 2 runs (80 atoms): 139 to 552 s each on 16 vCPUs (Intel Xeon).", "PBEsol single point of a clean slab, with the search for lower states, in the DFT code (80 atoms): 407 s on 16 vCPUs (AMD EPYC).", "PBEsol states of a free atom in the DFT code (1 atoms): 49 s on 8 vCPUs (AMD EPYC).", "PBEsol points that settle a minimum, and its search for lower states, in the DFT code, 3 runs (81 atoms): 29 to 41 s each on one H100.", "PBEsol points that settle a saddle, and its search for lower states, in the DFT code, 5 runs (81 atoms): 34 to 48 s each on one H100.", "RPBE relaxation of a bulk metal in the DFT code (1 atoms): 7 s on 8 vCPUs (AMD EPYC).", "RPBE relaxation of a clean slab, 2 runs (80 atoms): 68 to 495 s each on 16 vCPUs (AMD EPYC, Intel Xeon).", "RPBE single point of a clean slab, with the search for lower states, in the DFT code (80 atoms): 672 s on 16 vCPUs (Intel Xeon).", "RPBE states of a free atom in the DFT code (1 atoms): 86 s on 8 vCPUs (AMD EPYC).", "RPBE points that settle a minimum, and its search for lower states, in the DFT code, 3 runs (81 atoms): 31 to 42 s each on one H100.", "RPBE points that settle a saddle, and its search for lower states, in the DFT code, 5 runs (81 atoms): 36 to 67 s each on one H100."]}